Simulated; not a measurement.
{"formula": "CdNiSnO4", "space_group": "Imma", "property": "refractive index and optical absorption", "method": {"name": "r²SCAN+U by independent particles, moved to HSE06's gap, without excitons, local fields, phonons or spin–orbit coupling", "program": "dft", "known_error": "We have no test on magnets, and in our tests on 54 other crystals with direct gaps over 1.2 eV, it missed the refractive index measured below the gap by 3% on average."}, "notes": ["In a magnet one shift for all transitions is crude, and those within an ion's own shell, which colour many such crystals, are missing.", "The onsets share the error of HSE06's gap. In our tests on 44 magnetic insulators of 3d metals, HSE06 missed the measured gap, mostly an edge of absorption, by 0.7 eV on average, and was usually too wide.", "The remaining notes are on the crystal's structure and ground state.", "In our tests on oxides of divalent Mn or Ni, the gap in r²SCAN with a U was mostly too narrow, by up to 1.8 eV.", "r²SCAN+U can choose the wrong magnetic order, or give one to a crystal that really has none."], "values": {"refractive_index_at_long_wavelengths": 1.99, "electronic_permittivity": 3.98, "refractive_index_at_589_nm": 2.06, "refractive_index_at_589_nm_by_polarisation": {"along a": 2.03, "along b": 2.08, "along c": 2.06}, "birefringence_at_long_wavelengths": 0.044, "birefringence_at_589_nm": 0.048, "abbe_number": null, "onset_of_direct_absorption_at_1_per_μm_eV": 3.28, "onset_above_band_gap_eV": 1.21, "onset_of_direct_absorption_at_10_per_μm_eV": 3.95, "direct_absorption_at_589_nm_per_μm": 0, "efficiency_of_an_ideal_solar_cell_0.5_μm_thick_by_direct_absorption_percent": 3.3}, "structure": {"cell": {"a": 6.232, "b": 6.38, "c": 8.86}, "sites": [["Cd", "4e", 0, 0.25, 0.638], ["Ni", "4c", 0.25, 0.25, 0.25], ["Sn", "4a", 0, 0, 0], ["O", "8h", 0, 0.0332, 0.2287], ["O", "8i", 0.2196, 0.25, 0.0091]], "relaxed_in": "r²SCAN+U (U = 2.4 eV on Ni)", "starting_structure": "a calculated one from the Alexandria database"}, "ground_state": {"method": "r²SCAN+U", "program": "dft", "energy_above_hull_meV_per_atom": 0, "magnetic_order": "antiferromagnetic"}, "notes_on_the_results": {"notes": ["Every transition is moved up by 1.00 eV, which makes the least direct gap 2.08 eV, as in HSE06. That is also its band gap.", "The transition across r²SCAN+U's least direct gap is forbidden or nearly so: its Kane energy 2|p|²/m is under 0.01 eV. The first transition at that point whose mean Kane energy is 1 eV or more lies 1.19 eV higher.", "Direct absorption that is under 1 per μm, but can still matter in a thick piece, begins at the least direct gap of 2.08 eV.", "Some polarisation reaches 1 per μm at 3.25 eV, and at 3.47 eV all of them do, a spread of 0.21 eV. By axis, it is first reached at 3.33 eV along a, 3.25 eV along b and 3.47 eV along c.", "Up to 9 eV, the mean ε₂, smoothed by 0.1 eV, has peaks of 3.1 at 6.7 eV and 3.1 at 7.6 eV.", "The mean index rises by 0.0543 from 656 to 486 nm, for an Abbe number of 19.5, which doesn't count, since the crystal absorbs at or near those wavelengths.", "Sunlight (AM1.5G) offers 12.9 mA/cm² above the band gap of 2.08 eV, of which a film 500 nm thick on a mirror, with no reflection at its front, absorbs 2.1. With only the radiative loss of a perfect absorber with that gap, a film's efficiency would be 3.3%."]}, "run_times": {"this_property": ["HSE06 single point with band energies (28 atoms, 24 k-points, bands at 2 k-points, spin-polarised): 61 s on 16 vCPUs (AMD EPYC).", "r²SCAN+U single point with independent-particle optics (28 atoms, 108 k-points, 251 bands, k·p interpolation between the k-points, spin-polarised): 2.1 min on 16 vCPUs (AMD EPYC).", "r²SCAN+U single point with independent-particle optics (28 atoms, 108 k-points, 1 k-point for the optics, 56 empty bands, spin-polarised): 50 s on 16 vCPUs (AMD EPYC).", "Together these used 63 vCPU-minutes."]}}